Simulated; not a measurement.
{"formula": "WMnPd6", "space_group": "P4/mmm", "property": "orbital make-up of the electronic states", "method": {"name": "r²SCAN, with Löwdin's projections of the states", "program": "our DFT code", "known_error": "In our tests on 61 crystals, our DFT code and VASP agreed within 0.05 eV on a centre and 1 point on a share nine times in ten, but another choice of orbitals often changes a share by 10 to 60% of itself, and typically moves a centre by 0.1 eV, or by 0.3 for an early metal's d and 0.7 for a metal's p."}, "notes": ["Our DFT code projects the states on free atoms' orbitals, made orthogonal by Löwdin's method, and our own script averages over energy, so counts and shares are approximate.", "A shell's centre is the mean energy of the middle 80% of its filled states, over all its element's atoms, and its marks are the means around their 10% and 90% points. Its count includes its share of the bonds, so a formally empty shell has one too.", "Energies are from the Fermi level, and states are counted down to −12 eV, or −17 for W 5d. A shell may have gaps between its marks, so its centre is a mean and needn't be a level. Weight in a distant band can pull a mark far out, and the centre too.", "Densities of states are of both spins, and are converged to about 5%, except beside narrow peaks and in dips. Those at the Fermi level are averaged over about 0.1 eV, so beside a steep edge they take in its tail.", "The rest of the states lies in shells that aren't named, such as most elements' outer s, or in no orbital, as between the atoms. Most metals' empty p shells aren't projected on, so their neighbours' counts and shares take in part of that weight.", "These states are calculated without spin–orbit coupling, which would split W 5d.", "The remaining notes are on the crystal's structure and ground state.", "r²SCAN can give a metal moments that are too large, or that the real one lacks, and can choose the wrong order."], "values": {"filled_shells": {"W 5d": {"electrons_per_atom": 4.7, "centre_eV": -3.66, "lower_mark_eV": -6.0, "upper_mark_eV": -0.7}, "Mn 3d": {"electrons_per_atom": 5.4, "centre_eV": -3.31, "lower_mark_eV": -5.0, "upper_mark_eV": -1.6}, "Pd 4d": {"electrons_per_atom": 9.3, "centre_eV": -3.45, "lower_mark_eV": -5.6, "upper_mark_eV": -1.3}}, "states_at_the_fermi_level_per_eV_per_atom": 0.3, "mean_states_per_eV_per_atom_in_ranges_from_the_fermi_level": {"−1.5 to 0 eV": 0.74, "−0.3 to 0 eV": 0.23, "0 to 0.3 eV": 0.45, "0 to 1.5 eV": 0.76}, "shares_at_the_fermi_level_percent": {"W 5d": 50, "Pd 4d": 32, "Mn 3d": 2, "the rest": 16}, "states_at_the_fermi_level_per_eV_per_atom_of_its_element": {"W 5d": 1.21, "Mn 3d": 0.037, "Pd 4d": 0.13}}, "structure": {"cell": {"a": 3.9, "c": 7.83}, "sites": [["W", "1a", 0, 0, 0], ["Mn", "1b", 0, 0, 0.5], ["Pd", "1c", 0.5, 0.5, 0], ["Pd", "1d", 0.5, 0.5, 0.5], ["Pd", "4i", 0, 0.5, 0.2418]], "relaxed_in": "r²SCAN", "starting_structure": "a calculated one from the Alexandria database"}, "ground_state": {"method": "r²SCAN", "program": "our DFT code", "energy_above_hull_meV_per_atom": 16, "magnetic_order": "ferromagnetic"}, "notes_on_the_results": {"notes": ["Within 1.5 eV of the Fermi level the density of states, per eV and atom and averaged over about 0.1 eV, is highest (1.24) at +0.80 eV. It stays above half of that from +0.28 to +1.18 eV. Within 1.5 eV of the Fermi level it is lowest (0.21) at −0.25 eV."]}, "run_times": {"this_property": ["Our DFT code, r²SCAN single point with density of states (8 atoms, 405 k-points, 2,601-point k-mesh for the density of states, spin-polarised): 33 s on 16 vCPUs (AMD EPYC)."]}}